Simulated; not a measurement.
{"material": "amorphous AlBO₃ on InGaP₂", "family": "amorphous insulators on silicon, germanium and other cubic channels", "design": {"channel": "InGaP2", "host": "B", "guest": "Al", "share": 0.5, "nitrogen": 0}, "what": "one periodic stack of amorphous AlBO₃ and InGaP₂(001), with two interfaces", "formula": "Al32Ga24In24B32O108P40", "method": "A stack is periodic, with two abrupt interfaces on InGaP₂(001), and has no native oxide, interlayer, hydrogen or fixed charge. Both of the channel's faces end in Ga and In. The insulator has just enough extra anions to take the electrons of the faces' cut bonds. The channel is an unstrained, ordered cell of eight atoms, and not a random alloy. The insulator was melted and quenched between the faces by the learned potential PET-MAD, with every mass set to 25 u, under restraints that keep the channel whole, its back bonds free of anions, the anions apart and the film unpolarised. Then r²SCAN relaxed it for up to about eight steps at one k-point, with the channel's inner planes held, and lined up the two sides by the potentials at their atoms. The insulator's edges are medians over 6 cells of the glass alone, which PET-MAD quenched and r²SCAN relaxed. They are from PBE0 with 1/ε∞ of exact exchange, in one snapshot of PET-MAD's zero-point and 300 K vibrations. The channel's edges are HSE06's at r²SCAN's lattice, with the valence edge raised as spin–orbit coupling raises r²SCAN's. The code is our DFT code, but for the channel's lattice and spin–orbit shift and the glass's ε∞, which are VASP's.", "check_against_measurements": {"summary": "This method failed its check, against internal photoemission from one group on 12 channels and photoemission from seven groups on silicon. Between channels, a change in the insulator's conduction edge over the channel's valence edge was 0.68 eV off (root mean square), where 0.5 was allowed and predicting no change gives 0.70. A change of insulator was 0.69 eV off for electrons, against 0.64, and 0.87 for holes, against 0.92. Without silica, both were about twice as far off as predicting no change. Against internal photoemission, the conduction edges of insulators other than silica lay 0.5 eV too low on silicon, on average, and 0.5 eV too high on germanium. Barriers for holes were 0.7 eV too high on average, and Al₂O₃'s and HfO₂'s on silicon 0.9 to 2.3 eV too high. Nine of the alloy channels weren't compared, SiGe among them. The channel's gap, which the barrier for electrons subtracts, is unchecked, as are the density, the permittivity and the bonds.", "properties": {}}, "caveats": ["The potential feels no long-range field, and it sets where the ions near the interface end up, and so the interface's dipole. Melting eight pairs again in r²SCAN moved their mean barriers by up to 0.7 eV, and the standard errors leave that out.", "A stack has a gap if r²SCAN gives it over 0.3 eV at its one k-point. The others are averaged in, and the mean is unsound if they are the majority.", "By our own rule, a cell is partly crystallised if its cations' strongest Bragg peak is over half a perfect crystal's. Glassy ones have 0.15 to 0.4 of it, and some lie between.", "The hybrid's gaps of these glasses can miss those of real films by about 2 eV either way. Silica's is 9.9 eV against a measured 8.9 (Afanas'ev and Stesmans, 2000)."], "this_stack": {"electron_barrier_ev": 3.47, "hole_barrier_ev": 3.268, "r2scan_gap_at_one_k_point_ev": 2.01}, "mean_of_all_stacks": {"electron_barrier_ev": 3.414, "hole_barrier_ev": 3.325, "percent_with_a_gap": 100.0}, "partly_crystallised": false, "strongest_bragg_peak_of_the_cations": 0.132, "mean_atom_of_the_channel_faces": {"bonds_to_insulator_anions": 2.312, "bonds_to_insulator_cations": 0.375, "bonds_along_the_face": 0.0, "share_with_under_four_bonds": 0.0}, "largest_force_left_ev_angstrom": 0.367, "quench_ps": 13.8, "structure_from_learned_potential": {"lattice_angstrom": [[11.355, 0.0, 0.0], [0.0, 11.355, 0.0], [0.0, 0.0, 33.293]], "sites_fractional": [["Ga", 0.0113, 0.9967, 0.4126], ["In", 0.2187, 0.2381, 0.4261], ["Ga", 0.0098, 0.5405, 0.4274], ["In", 0.2742, 0.7577, 0.4243], ["Ga", 0.4825, 0.0083, 0.4187], ["In", 0.7369, 0.2347, 0.4428], ["Ga", 0.5553, 0.5322, 0.4269], ["In", 0.7595, 0.7758, 0.4199], ["P", 0.1062, 0.3879, 0.3874], ["P", 0.3783, 0.1462, 0.3805], ["P", 0.1305, 0.867, 0.3775], ["P", 0.4053, 0.6237, 0.3858], ["P", 0.6313, 0.3711, 0.3895], ["P", 0.8854, 0.1429, 0.3864], ["P", 0.6075, 0.8851, 0.3801], ["P", 0.8861, 0.6364, 0.3815], ["Ga", 0.9989, 0.2573, 0.3417], ["In", 0.256, 0.0066, 0.339], ["Ga", 0.0041, 0.7516, 0.339], ["In", 0.2549, 0.5019, 0.3435], ["Ga", 0.5067, 0.259, 0.3414], ["In", 0.7558, 0.0104, 0.3419], ["Ga", 0.5031, 0.7529, 0.3397], ["In", 0.7542, 0.4999, 0.3422], ["P", 0.1144, 0.125, 0.2984], ["P", 0.3856, 0.375, 0.2984], ["P", 0.1144, 0.625, 0.2984], ["P", 0.3856, 0.875, 0.2984], ["P", 0.6144, 0.125, 0.2984], ["P", 0.8856, 0.375, 0.2984], ["P", 0.6144, 0.625, 0.2984], ["P", 0.8856, 0.875, 0.2984], ["Ga", 0.0, 0.0, 0.2558], ["In", 0.25, 0.25, 0.2558], ["Ga", 0.0, 0.5, 0.2558], ["In", 0.25, 0.75, 0.2558], ["Ga", 0.5, 0.0, 0.2558], ["In", 0.75, 0.25, 0.2558], ["Ga", 0.5, 0.5, 0.2558], ["In", 0.75, 0.75, 0.2558], ["P", 0.1144, 0.375, 0.2132], ["P", 0.3856, 0.125, 0.2132], ["P", 0.1144, 0.875, 0.2132], ["P", 0.3856, 0.625, 0.2132], ["P", 0.6144, 0.375, 0.2132], ["P", 0.8856, 0.125, 0.2132], ["P", 0.6144, 0.875, 0.2132], ["P", 0.8856, 0.625, 0.2132], ["Ga", 0.0, 0.25, 0.1705], ["In", 0.25, 0.0, 0.1705], ["Ga", 0.0, 0.75, 0.1705], ["In", 0.25, 0.5, 0.1705], ["Ga", 0.5, 0.25, 0.1705], ["In", 0.75, 0.0, 0.1705], ["Ga", 0.5, 0.75, 0.1705], ["In", 0.75, 0.5, 0.1705], ["P", 0.1144, 0.125, 0.1279], ["P", 0.3856, 0.375, 0.1279], ["P", 0.1144, 0.625, 0.1279], ["P", 0.3856, 0.875, 0.1279], ["P", 0.6144, 0.125, 0.1279], ["P", 0.8856, 0.375, 0.1279], ["P", 0.6144, 0.625, 0.1279], ["P", 0.8856, 0.875, 0.1279], ["Ga", 0.9984, 0.995, 0.0843], ["In", 0.2545, 0.2452, 0.0854], ["Ga", 0.0036, 0.4965, 0.087], ["In", 0.2555, 0.7463, 0.083], ["Ga", 0.5014, 0.9929, 0.0833], ["In", 0.7567, 0.2413, 0.0858], ["Ga", 0.5087, 0.4933, 0.0887], ["In", 0.7487, 0.7517, 0.0835], ["P", 0.1081, 0.3658, 0.0443], ["P", 0.3875, 0.1202, 0.0412], ["P", 0.1181, 0.8752, 0.0392], ["P", 0.3922, 0.6026, 0.0459], ["P", 0.6284, 0.3801, 0.047], ["P", 0.8724, 0.1045, 0.0408], ["P", 0.6151, 0.87, 0.0368], ["P", 0.8838, 0.6114, 0.0444], ["Ga", 0.9968, 0.2277, 0.0036], ["In", 0.2222, 0.0352, 0.9962], ["Ga", 0.9888, 0.746, 0.0058], ["In", 0.2581, 0.4709, 0.0046], ["Ga", 0.5108, 0.2596, 0.007], ["In", 0.7092, 0.0264, 0.9881], ["Ga", 0.5046, 0.7127, 0.001], ["In", 0.7828, 0.4656, 0.997], ["Al", 0.8971, 0.2745, 0.6158], ["B", 0.6347, 0.0731, 0.4874], ["O", 0.1137, 0.6589, 0.4427], ["O", 0.1557, 0.5005, 0.4975], ["B", 0.8188, 0.4398, 0.8019], ["O", 0.8737, 0.7883, 0.9707], ["Al", 0.3915, 0.6908, 0.7066], ["O", 0.6266, 0.048, 0.6721], ["O", 0.7694, 0.7026, 0.5301], ["O", 0.4251, 0.4427, 0.601], ["O", 0.2179, 0.3527, 0.8628], ["Al", 0.744, 0.204, 0.7759], ["Al", 0.4817, 0.5721, 0.5784], ["B", 0.2007, 0.1137, 0.7176], ["O", 0.0552, 0.9107, 0.6374], ["O", 0.4663, 0.864, 0.9188], ["O", 0.3305, 0.1411, 0.4764], ["O", 0.9286, 0.4844, 0.4717], ["B", 0.5485, 0.4678, 0.509], ["O", 0.1252, 0.4086, 0.8003], ["O", 0.7878, 0.11, 0.933], ["O", 0.8931, 0.3225, 0.9733], ["O", 0.2542, 0.008, 0.7269], ["O", 0.9244, 0.4237, 0.7837], ["Al", 0.623, 0.0676, 0.7252], ["O", 0.4052, 0.2494, 0.5317], ["O", 0.9159, 0.3324, 0.5226], ["O", 0.2944, 0.2757, 0.62], ["Al", 0.4827, 0.1176, 0.7956], ["O", 0.7069, 0.8737, 0.941], ["O", 0.2941, 0.7144, 0.4894], ["Al", 0.6677, 0.3197, 0.6853], ["O", 0.6934, 0.0102, 0.6074], ["B", 0.3671, 0.3766, 0.9403], ["O", 0.539, 0.1969, 0.5924], ["O", 0.1328, 0.0734, 0.4423], ["B", 0.1711, 0.6506, 0.9439], ["O", 0.7535, 0.2596, 0.6418], ["B", 0.3637, 0.4591, 0.7215], ["O", 0.3925, 0.5661, 0.7393], ["B", 0.9718, 0.8395, 0.6207], ["O", 0.5046, 0.4491, 0.4746], ["O", 0.2551, 0.1972, 0.6922], ["B", 0.845, 0.6772, 0.6359], ["B", 0.1487, 0.9612, 0.619], ["O", 0.6294, 0.1058, 0.7827], ["Al", 0.6033, 0.7779, 0.9167], ["O", 0.5798, 0.0554, 0.5222], ["O", 0.3161, 0.9712, 0.946], ["B", 0.5155, 0.1903, 0.8723], ["O", 0.989, 0.262, 0.8228], ["Al", 0.6893, 0.1624, 0.6041], ["O", 0.5574, 0.9116, 0.7321], ["O", 0.9601, 0.9304, 0.7484], ["O", 0.9092, 0.4208, 0.6061], ["O", 0.7183, 0.294, 0.5041], ["O", 0.3549, 0.9253, 0.4428], ["B", 0.2584, 0.554, 0.6619], ["O", 0.367, 0.6198, 0.5471], ["O", 0.7771, 0.5372, 0.8181], ["Al", 0.7024, 0.3593, 0.8615], ["Al", 0.4509, 0.2983, 0.6201], ["O", 0.8141, 0.3271, 0.8967], ["B", 0.6404, 0.9697, 0.6416], ["O", 0.9535, 0.9601, 0.5144], ["O", 0.4635, 0.1183, 0.7325], ["O", 0.71, 0.8547, 0.4756], ["O", 0.2606, 0.5943, 0.9598], ["O", 0.4685, 0.108, 0.8964], ["O", 0.3214, 0.4597, 0.8147], ["Al", 0.9606, 0.1146, 0.825], ["O", 0.1742, 0.9201, 0.579], ["O", 0.8598, 0.0926, 0.7808], ["O", 0.5832, 0.5, 0.5434], ["O", 0.2801, 0.6666, 0.6724], ["B", 0.3328, 0.2374, 0.501], ["O", 0.8814, 0.5349, 0.9412], ["O", 0.2125, 0.0473, 0.6333], ["Al", 0.4045, 0.2392, 0.7059], ["B", 0.5554, 0.7439, 0.6412], ["B", 0.9624, 0.6197, 0.9336], ["O", 0.3957, 0.3571, 0.7383], ["O", 0.3487, 0.805, 0.7399], ["O", 0.2708, 0.9552, 0.8636], ["B", 0.1773, 0.3682, 0.9001], ["Al", 0.401, 0.9596, 0.7439], ["O", 0.9004, 0.7791, 0.6461], ["O", 0.48, 0.2164, 0.8347], ["Al", 0.151, 0.65, 0.494], ["O", 0.2, 0.5227, 0.6281], ["O", 0.6169, 0.1819, 0.9738], ["B", 0.2768, 0.7839, 0.7751], ["O", 0.757, 0.0801, 0.4833], ["O", 0.665, 0.4038, 0.9528], ["O", 0.2049, 0.9468, 0.5146], ["O", 0.5374, 0.6834, 0.6072], ["Al", 0.575, 0.5031, 0.9254], ["O", 0.9316, 0.5297, 0.5425], ["O", 0.5986, 0.8544, 0.6441], ["O", 0.3867, 0.8124, 0.985], ["O", 0.068, 0.8085, 0.8561], ["B", 0.8614, 0.9863, 0.7558], ["O", 0.9601, 0.8299, 0.5798], ["B", 0.9273, 0.4472, 0.5097], ["Al", 0.6694, 0.6172, 0.6981], ["Al", 0.6495, 0.6082, 0.8399], ["O", 0.6158, 0.2496, 0.8869], ["O", 0.5273, 0.6843, 0.6789], ["Al", 0.1025, 0.9862, 0.7593], ["O", 0.0327, 0.2228, 0.6305], ["O", 0.052, 0.7308, 0.5235], ["O", 0.1732, 0.7189, 0.9104], ["O", 0.747, 0.3306, 0.8095], ["O", 0.5713, 0.6511, 0.9507], ["O", 0.3583, 0.0201, 0.5597], ["Al", 0.2521, 0.0113, 0.4691], ["B", 0.0157, 0.3604, 0.8028], ["O", 0.0941, 0.1268, 0.7332], ["O", 0.8013, 0.2237, 0.5692], ["O", 0.055, 0.639, 0.963], ["O", 0.6576, 0.6349, 0.4514], ["B", 0.8072, 0.2801, 0.5309], ["O", 0.2011, 0.3845, 0.5539], ["B", 0.2028, 0.4075, 0.515], ["O", 0.1021, 0.1477, 0.9745], ["O", 0.252, 0.3481, 0.9329], ["Al", 0.2653, 0.4183, 0.5984], ["O", 0.4031, 0.992, 0.7944], ["O", 0.2528, 0.3226, 0.488], ["O", 0.7037, 0.2184, 0.7244], ["O", 0.6349, 0.4911, 0.8766], ["B", 0.6666, 0.8552, 0.734], ["Al", 0.9081, 0.7008, 0.5488], ["O", 0.7512, 0.954, 0.7388], ["Al", 0.3761, 0.9898, 0.8953], ["Al", 0.8361, 0.9462, 0.4833], ["Al", 0.9252, 0.3886, 0.9254], ["O", 0.4392, 0.437, 0.917], ["O", 0.3957, 0.3525, 0.9811], ["B", 0.2586, 0.9681, 0.5519], ["O", 0.9713, 0.674, 0.8981], ["O", 0.5785, 0.1033, 0.4513], ["O", 0.6507, 0.7276, 0.8722], ["O", 0.8968, 0.9067, 0.4361], ["O", 0.5017, 0.7272, 0.5063], ["O", 0.8887, 0.6266, 0.5987], ["B", 0.222, 0.4078, 0.8256], ["O", 0.5395, 0.6026, 0.8057], ["O", 0.066, 0.4026, 0.9093], ["Al", 0.7064, 0.2513, 0.9335], ["O", 0.6954, 0.7426, 0.73], ["O", 0.1848, 0.8605, 0.7822], ["O", 0.3007, 0.6983, 0.8001], ["Al", 0.472, 0.1213, 0.5505], ["O", 0.7588, 0.6284, 0.6555], ["Al", 0.1781, 0.1934, 0.6426], ["Al", 0.0585, 0.8835, 0.5391], ["Al", 0.1605, 0.9095, 0.8341], ["B", 0.0717, 0.7384, 0.8871], ["B", 0.909, 0.5134, 0.5842], ["B", 0.858, 0.0463, 0.9061], ["B", 0.8299, 0.8631, 0.9429], ["Al", 0.3965, 0.5776, 0.7956], ["O", 0.5113, 0.2838, 0.6687], ["B", 0.3919, 0.689, 0.5146], ["O", 0.8877, 0.0828, 0.8694], ["O", 0.3058, 0.46, 0.685], ["O", 0.6634, 0.4644, 0.7017], ["O", 0.0798, 0.0272, 0.8119], ["Al", 0.6539, 0.7252, 0.4977], ["O", 0.8978, 0.9378, 0.921], ["B", 0.39, 0.8759, 0.9519]]}, "structure_after_r2scan": {"lattice_angstrom": [[11.355, 0.0, 0.0], [0.0, 11.355, 0.0], [0.0, 0.0, 33.293]], "sites_fractional": [["Ga", 0.0103, 0.9935, 0.4137], ["In", 0.2161, 0.2379, 0.4272], ["Ga", 0.0021, 0.538, 0.4301], ["In", 0.2708, 0.753, 0.4259], ["Ga", 0.4738, 0.0046, 0.4176], ["In", 0.7283, 0.2099, 0.4287], ["Ga", 0.5602, 0.5233, 0.4368], ["In", 0.754, 0.7813, 0.4221], ["P", 0.1028, 0.3879, 0.3885], ["P", 0.373, 0.1468, 0.3803], ["P", 0.1279, 0.8627, 0.3787], ["P", 0.4072, 0.6179, 0.3894], ["P", 0.6247, 0.3726, 0.3891], ["P", 0.8897, 0.1346, 0.3821], ["P", 0.6025, 0.8832, 0.3801], ["P", 0.8812, 0.6379, 0.3834], ["Ga", 0.002, 0.2596, 0.3408], ["In", 0.2526, 0.0033, 0.3394], ["Ga", 0.0009, 0.7483, 0.3396], ["In", 0.2555, 0.5027, 0.3451], ["Ga", 0.5036, 0.2575, 0.341], ["In", 0.7517, 0.0034, 0.3405], ["Ga", 0.4988, 0.747, 0.3408], ["In", 0.7528, 0.4999, 0.3428], ["P", 0.1144, 0.125, 0.2984], ["P", 0.3856, 0.375, 0.2984], ["P", 0.1144, 0.625, 0.2984], ["P", 0.3856, 0.875, 0.2984], ["P", 0.6144, 0.125, 0.2984], ["P", 0.8856, 0.375, 0.2984], ["P", 0.6144, 0.625, 0.2984], ["P", 0.8856, 0.875, 0.2984], ["Ga", 0.0, 0.0, 0.2558], ["In", 0.25, 0.25, 0.2558], ["Ga", 0.0, 0.5, 0.2558], ["In", 0.25, 0.75, 0.2558], ["Ga", 0.5, 0.0, 0.2558], ["In", 0.75, 0.25, 0.2558], ["Ga", 0.5, 0.5, 0.2558], ["In", 0.75, 0.75, 0.2558], ["P", 0.1144, 0.375, 0.2132], ["P", 0.3856, 0.125, 0.2132], ["P", 0.1144, 0.875, 0.2132], ["P", 0.3856, 0.625, 0.2132], ["P", 0.6144, 0.375, 0.2132], ["P", 0.8856, 0.125, 0.2132], ["P", 0.6144, 0.875, 0.2132], ["P", 0.8856, 0.625, 0.2132], ["Ga", 0.0, 0.25, 0.1705], ["In", 0.25, 0.0, 0.1705], ["Ga", 0.0, 0.75, 0.1705], ["In", 0.25, 0.5, 0.1705], ["Ga", 0.5, 0.25, 0.1705], ["In", 0.75, 0.0, 0.1705], ["Ga", 0.5, 0.75, 0.1705], ["In", 0.75, 0.5, 0.1705], ["P", 0.1144, 0.125, 0.1279], ["P", 0.3856, 0.375, 0.1279], ["P", 0.1144, 0.625, 0.1279], ["P", 0.3856, 0.875, 0.1279], ["P", 0.6144, 0.125, 0.1279], ["P", 0.8856, 0.375, 0.1279], ["P", 0.6144, 0.625, 0.1279], ["P", 0.8856, 0.875, 0.1279], ["Ga", 0.9955, 0.9966, 0.0835], ["In", 0.2518, 0.248, 0.0853], ["Ga", 0.9996, 0.4994, 0.0872], ["In", 0.2517, 0.7509, 0.0831], ["Ga", 0.4996, 0.9945, 0.0836], ["In", 0.7547, 0.2431, 0.0857], ["Ga", 0.5062, 0.4958, 0.0888], ["In", 0.7471, 0.754, 0.0839], ["P", 0.1029, 0.3687, 0.0449], ["P", 0.3828, 0.1199, 0.0416], ["P", 0.114, 0.877, 0.0382], ["P", 0.3916, 0.6095, 0.0465], ["P", 0.6217, 0.3792, 0.047], ["P", 0.8689, 0.1078, 0.0396], ["P", 0.6153, 0.8756, 0.0374], ["P", 0.8777, 0.6121, 0.0444], ["Ga", 0.9933, 0.2336, 0.0028], ["In", 0.2174, 0.0398, 0.9963], ["Ga", 0.9805, 0.7486, 0.0062], ["In", 0.2496, 0.4836, 0.0074], ["Ga", 0.5002, 0.2615, 0.0069], ["In", 0.7028, 0.0352, 0.9878], ["Ga", 0.5005, 0.7248, 0.002], ["In", 0.7719, 0.466, 0.9973], ["Al", 0.8787, 0.2839, 0.6213], ["B", 0.6243, 0.0852, 0.4869], ["O", 0.1043, 0.6598, 0.444], ["O", 0.1429, 0.5018, 0.4987], ["B", 0.8146, 0.4254, 0.8067], ["O", 0.8686, 0.7958, 0.9704], ["Al", 0.3833, 0.6858, 0.7072], ["O", 0.6144, 0.0563, 0.6694], ["O", 0.7624, 0.7117, 0.5299], ["O", 0.4199, 0.4456, 0.6018], ["O", 0.2185, 0.3575, 0.8671], ["Al", 0.7334, 0.1943, 0.7776], ["Al", 0.4865, 0.5677, 0.5762], ["B", 0.2151, 0.0759, 0.7103], ["O", 0.0219, 0.9371, 0.6341], ["O", 0.4621, 0.8735, 0.9186], ["O", 0.3238, 0.1441, 0.4778], ["O", 0.916, 0.478, 0.4732], ["B", 0.5999, 0.4217, 0.5172], ["O", 0.125, 0.4164, 0.8052], ["O", 0.7728, 0.1186, 0.9312], ["O", 0.8884, 0.3295, 0.9737], ["O", 0.293, 0.988, 0.7098], ["O", 0.9231, 0.4311, 0.7909], ["Al", 0.6133, 0.0725, 0.7241], ["O", 0.3896, 0.2466, 0.536], ["O", 0.8761, 0.3376, 0.5259], ["O", 0.2821, 0.288, 0.6234], ["Al", 0.4734, 0.119, 0.7921], ["O", 0.6994, 0.8795, 0.9415], ["O", 0.2859, 0.7139, 0.4908], ["Al", 0.6539, 0.326, 0.6898], ["O", 0.6807, 0.0045, 0.6069], ["B", 0.3467, 0.3843, 0.9443], ["O", 0.5249, 0.1938, 0.5972], ["O", 0.1293, 0.073, 0.4427], ["B", 0.1573, 0.6544, 0.9444], ["O", 0.7393, 0.2644, 0.6481], ["B", 0.3374, 0.4594, 0.7234], ["O", 0.3781, 0.5635, 0.7407], ["B", 0.9445, 0.8585, 0.6177], ["O", 0.5409, 0.431, 0.4812], ["O", 0.2463, 0.188, 0.6932], ["B", 0.8301, 0.6878, 0.6351], ["B", 0.1221, 0.9796, 0.617], ["O", 0.6231, 0.0933, 0.7842], ["Al", 0.5964, 0.7846, 0.917], ["O", 0.5677, 0.0676, 0.521], ["O", 0.3139, 0.9837, 0.9454], ["B", 0.5031, 0.2006, 0.867], ["O", 0.9972, 0.2538, 0.8191], ["Al", 0.6712, 0.1578, 0.6143], ["O", 0.5511, 0.9151, 0.73], ["O", 0.9365, 0.9069, 0.7535], ["O", 0.8817, 0.4282, 0.6075], ["O", 0.67, 0.3192, 0.5227], ["O", 0.3488, 0.9243, 0.443], ["B", 0.2419, 0.5605, 0.6628], ["O", 0.3671, 0.615, 0.5464], ["O", 0.7586, 0.5097, 0.8284], ["Al", 0.6887, 0.3809, 0.8608], ["Al", 0.4395, 0.303, 0.6225], ["O", 0.7952, 0.3376, 0.8971], ["B", 0.6256, 0.9668, 0.6409], ["O", 0.9473, 0.9752, 0.513], ["O", 0.4642, 0.1334, 0.7353], ["O", 0.6992, 0.8704, 0.4775], ["O", 0.2481, 0.614, 0.9646], ["O", 0.4575, 0.1149, 0.8903], ["O", 0.3251, 0.4585, 0.8182], ["Al", 0.9534, 0.1116, 0.8248], ["O", 0.1556, 0.9301, 0.5789], ["O", 0.8538, 0.0869, 0.7799], ["O", 0.5962, 0.5018, 0.5471], ["O", 0.2683, 0.6716, 0.6742], ["B", 0.3244, 0.2393, 0.5034], ["O", 0.8651, 0.5402, 0.9416], ["O", 0.1873, 0.0644, 0.6309], ["Al", 0.3897, 0.2415, 0.7079], ["B", 0.5435, 0.742, 0.6413], ["B", 0.9472, 0.6234, 0.9335], ["O", 0.3659, 0.3569, 0.74], ["O", 0.3524, 0.7928, 0.7442], ["O", 0.2622, 0.9476, 0.8647], ["B", 0.1626, 0.3767, 0.9021], ["Al", 0.4003, 0.9457, 0.7435], ["O", 0.8727, 0.7977, 0.6432], ["O", 0.4703, 0.2254, 0.829], ["Al", 0.1422, 0.6515, 0.4953], ["O", 0.1911, 0.5322, 0.6274], ["O", 0.6012, 0.1843, 0.9718], ["B", 0.2755, 0.7769, 0.7774], ["O", 0.748, 0.1045, 0.4837], ["O", 0.6471, 0.4069, 0.9537], ["O", 0.1979, 0.948, 0.5149], ["O", 0.5298, 0.6836, 0.6072], ["Al", 0.5556, 0.5101, 0.9286], ["O", 0.9174, 0.533, 0.5438], ["O", 0.5808, 0.8553, 0.6467], ["O", 0.3873, 0.83, 0.9862], ["O", 0.0589, 0.7982, 0.8532], ["B", 0.847, 0.9798, 0.7565], ["O", 0.9424, 0.84, 0.5773], ["B", 0.9045, 0.4483, 0.5119], ["Al", 0.6614, 0.6205, 0.6986], ["Al", 0.6354, 0.6136, 0.8427], ["O", 0.5986, 0.2638, 0.8833], ["O", 0.5179, 0.6806, 0.6792], ["Al", 0.0772, 0.9602, 0.7624], ["O", 0.0166, 0.2422, 0.637], ["O", 0.0419, 0.7363, 0.5236], ["O", 0.1605, 0.7089, 0.9081], ["O", 0.7475, 0.3177, 0.8103], ["O", 0.5614, 0.66, 0.9514], ["O", 0.3498, 0.0164, 0.5618], ["Al", 0.249, 0.0119, 0.4698], ["B", 0.018, 0.3626, 0.8058], ["O", 0.1084, 0.0677, 0.7275], ["O", 0.7822, 0.2253, 0.5773], ["O", 0.0407, 0.6416, 0.9622], ["O", 0.6542, 0.6459, 0.4533], ["B", 0.7736, 0.2931, 0.5423], ["O", 0.1922, 0.388, 0.5552], ["B", 0.1945, 0.4105, 0.5162], ["O", 0.0974, 0.1512, 0.974], ["O", 0.2281, 0.3659, 0.9376], ["Al", 0.2602, 0.4276, 0.5986], ["O", 0.3904, 0.994, 0.7922], ["O", 0.2476, 0.3269, 0.4894], ["O", 0.6937, 0.219, 0.7268], ["O", 0.6067, 0.5028, 0.8794], ["B", 0.6597, 0.8587, 0.7321], ["Al", 0.8992, 0.7056, 0.5488], ["O", 0.7418, 0.9589, 0.7354], ["Al", 0.3696, 0.9947, 0.8939], ["Al", 0.8249, 0.9628, 0.484], ["Al", 0.9099, 0.394, 0.9252], ["O", 0.4173, 0.4491, 0.9221], ["O", 0.3776, 0.351, 0.9839], ["B", 0.2478, 0.97, 0.5529], ["O", 0.9559, 0.6749, 0.8974], ["O", 0.5735, 0.1012, 0.4487], ["O", 0.645, 0.7378, 0.872], ["O", 0.8845, 0.918, 0.4368], ["O", 0.4923, 0.7373, 0.5066], ["O", 0.8812, 0.6353, 0.5996], ["B", 0.224, 0.4108, 0.8296], ["O", 0.5371, 0.6073, 0.8046], ["O", 0.0477, 0.4057, 0.9059], ["Al", 0.6846, 0.2571, 0.9304], ["O", 0.6884, 0.7462, 0.73], ["O", 0.1822, 0.8558, 0.7814], ["O", 0.294, 0.6947, 0.8043], ["Al", 0.4628, 0.121, 0.5536], ["O", 0.7499, 0.6326, 0.6559], ["Al", 0.1633, 0.2085, 0.6457], ["Al", 0.0464, 0.8909, 0.5378], ["Al", 0.1549, 0.9016, 0.8347], ["B", 0.0595, 0.7308, 0.8851], ["B", 0.8916, 0.52, 0.5854], ["B", 0.8459, 0.0548, 0.9055], ["B", 0.8226, 0.8708, 0.9432], ["Al", 0.393, 0.5764, 0.7966], ["O", 0.4986, 0.2927, 0.6719], ["B", 0.3868, 0.6893, 0.5152], ["O", 0.8765, 0.09, 0.8686], ["O", 0.2759, 0.4644, 0.6877], ["O", 0.6573, 0.4698, 0.7059], ["O", 0.0664, 0.0148, 0.8128], ["Al", 0.6444, 0.7363, 0.4991], ["O", 0.8881, 0.9486, 0.9214], ["B", 0.3884, 0.8894, 0.9522]]}, "definitions": "The barrier for holes is the channel's valence edge less the insulator's, and that for electrons is the insulator's conduction edge less the channel's. By our own rule, the glass's valence edge passes over one filled level for every 20 anions, which in oxides usually puts it 0.2 to 0.7 eV under the highest, and with nitrogen can put it further. Its conduction edge passes over up to as many empty levels that are spread over fewer than ten atoms.", "run_times": ["r²SCAN and HSE06 on the channel's crystal in our DFT code (8 atoms): 85 s on 16 vCPUs (Intel Xeon).", "melt, quench and vibrations of the glass with PET-MAD, 6 runs (130 atoms): 977 to 2,703 s each on 4 vCPUs (AMD EPYC, Intel Xeon).", "r²SCAN relaxation of the glass in our DFT code, 6 runs (130 atoms): 220 to 573 s each on 16 vCPUs (AMD EPYC, Intel Xeon).", "levels of the glass in our DFT code, once with HSE06 and twice with dielectric-dependent PBE0, 6 runs (130 atoms): 246 to 554 s each on 16 vCPUs (AMD EPYC, Intel Xeon).", "melt and quench of the insulator on the channel with PET-MAD, 10 runs (260 atoms): 550 to 1,714 s each on 16 vCPUs (AMD EPYC, Intel Xeon).", "r²SCAN relaxation of the stack in our DFT code, 10 runs (260 atoms): 220 to 495 s each on 16 vCPUs (AMD EPYC, Intel Xeon)."]}